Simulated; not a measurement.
{"formula": "Rb2Li2BaF7", "space_group": "I4/mmm", "property": "band gap", "method": {"name": "HSE06, without phonons or spin–orbit coupling", "program": "dft", "known_error": "In our tests HSE06 and r²SCAN disagreed on which magnets are half-metals, as on Co₂MnSi and Co₂FeSi, and we have no test of one spin's gap against measurement."}, "notes": ["HSE06 exaggerates a metal's splitting of the spins, and can make a half-metal of one that really has no such gap, or no moments.", "The calculation keeps the crystal's symmetry, so it could miss a gap that needs orbitals or charges to order, or atoms to pair.", "The remaining notes are on the crystal's structure and ground state.", "r²SCAN can give a metal moments that are too large, or that the real one lacks, and can choose the wrong order."], "caution": "The crystal's structure or ground state is in some doubt; see the notes after the results.", "structure": {"cell": {"a": 4.025, "c": 21.739}, "sites": [["Rb", "4e", 0, 0, 0.1816], ["Li", "4e", 0, 0, 0.4038], ["Ba", "2a", 0, 0, 0], ["F", "2b", 0, 0, 0.5], ["F", "4e", 0, 0, 0.3132], ["F", "8g", 0, 0.5, 0.0867]], "relaxed_in": "r²SCAN", "starting_structure": "a calculated one from the Alexandria database"}, "values": {"band_gap_eV": 0.0, "gap_of_one_spin_eV": 9.52, "sizes_of_the_largest_moments_within_atomic_spheres_μB": {"F": 0.24}}, "ground_state": {"method": "r²SCAN", "program": "dft", "energy_above_hull_meV_per_atom": 38, "band_gap_eV": 0.0, "magnetic_order": "ferromagnetic", "kind_of_order_is_decided_in_this_method": false}, "notes_on_the_results": {"notes": ["It is a half-metal in HSE06: the majority spin has a gap of 9.52 eV, with the Fermi level about 0.6 eV above the gap's lower edge.", "In r²SCAN it is a half-metal too.", "The remaining notes are on the crystal's structure and ground state.", "The magnetic order is undecided, since the lowest states are too close to rank with confidence.", "The ground state's Fermi level lies about 0.1 eV below a gap of about 7.8 eV, with 1 hole between them for every 12 atoms. The crystal's carriers and moments are those of holes in its anions' p bands. A functional without exact exchange spreads such holes too far, and so can a hybrid on the same symmetric structure. A real crystal would probably trap them, on single anions or in bonds between two, and not be a magnetic metal."]}, "run_times": {"this_property": ["HSE06 single point with band energies (12 atoms, 147 k-points, bands at 9 k-points, spin-polarised): 85 s on 16 vCPUs (Intel Xeon)."]}}